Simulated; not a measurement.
{"formula": "ZrPdAuAl", "space_group": "P6_3mc", "property": "Bader charges", "method": {"name": "r²SCAN, with Bader's analysis of the density", "program": "our DFT code", "known_error": "In our tests on over 100 crystals, our DFT code's and VASP's mean charges of an element differed by 0.01 e in the median, and by about 0.3 e at most, in perchlorates, where our DFT code's match a calculation with all the electrons."}, "notes": ["A Bader charge is not an oxidation state: in a salt it's usually smaller, and in an alloy it also counts how the atoms share the space.", "Our own script averages the atoms' charges, and gives any maximum of the density on a bond between two like atoms of a non-metal or metalloid to those atoms.", "Electrons between the atoms, as in an electride, count as an atom's unless the density has a maximum there.", "The values leave out spin–orbit coupling."], "structure": {"cell": {"a": 4.367, "c": 8.576}, "sites": [["Zr", "2b", "1/3", "2/3", 0], ["Pd", "2b", "1/3", "2/3", 0.3349], ["Au", "2b", "1/3", "2/3", 0.6646], ["Al", "2a", 0, 0, 0.262]], "relaxed_in": "r²SCAN", "starting_structure": "a calculated one from the Open Quantum Materials Database"}, "values": {"mean_charges_e": {"Zr": 1.79, "Pd": -1.57, "Au": -1.88, "Al": 1.66}, "mean_basin_volumes_Å3": {"Zr": 14.1, "Pd": 22.4, "Au": 25.7, "Al": 8.6}}, "ground_state": {"method": "r²SCAN", "program": "our DFT code", "energy_above_hull_meV_per_atom": 46, "magnetic_order": "none"}, "run_times": {"this_property": ["Our DFT code, r²SCAN single point with Bader charges (8 atoms, 726 k-points): 30 s on 4 vCPUs (AMD EPYC)."]}}